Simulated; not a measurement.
{"formula": "Rh3BSb", "space_group": "P-1", "property": "Bader charges", "method": {"name": "r²SCAN, with Bader's analysis of the density", "program": "our DFT code", "known_error": "In our tests on over 100 crystals, our DFT code's and VASP's mean charges of an element differed by 0.01 e in the median, and by about 0.3 e at most, in perchlorates, where our DFT code's match a calculation with all the electrons."}, "notes": ["Sites are numbered by element in the order of the structure's list, and are given only where an element's atoms differ by 0.05 e or more.", "A Bader charge is not an oxidation state: in a salt it's usually smaller, and in an alloy it also counts how the atoms share the space.", "Our own script averages the atoms' charges, and gives any maximum of the density on a bond between two like atoms of a non-metal or metalloid to those atoms.", "Electrons between the atoms, as in an electride, count as an atom's unless the density has a maximum there.", "The values leave out spin–orbit coupling."], "values": {"mean_charges_e": {"Rh": -0.24, "B": 0.09, "Sb": 0.61}, "charges_of_unlike_sites_e": {"Rh1": -0.19, "Rh2": -0.31, "Rh3": -0.21}, "mean_basin_volumes_Å3": {"Rh": 15.5, "B": 6.5, "Sb": 17.1}}, "structure": {"cell": {"a": 3.916, "b": 4.027, "c": 9.15, "alpha": 102.32, "beta": 95.94, "gamma": 90.45}, "sites": [["Rh", "2i", 0.1592, 0.4504, 0.1403], ["Rh", "2i", 0.2224, 0.0789, 0.3883], ["Rh", "2i", 0.3388, 0.0429, 0.8555], ["B", "2i", 0.1515, 0.8883, 0.0523], ["Sb", "2i", 0.2839, 0.4509, 0.6535]], "relaxed_in": "r²SCAN", "starting_structure": "a calculated one from the Alexandria database"}, "ground_state": {"method": "r²SCAN", "program": "our DFT code", "energy_above_hull_meV_per_atom": 4, "magnetic_order": "none"}, "run_times": {"this_property": ["Our DFT code, r²SCAN single point with Bader charges (10 atoms, 660 k-points): 28 s on 16 vCPUs (AMD EPYC)."]}}